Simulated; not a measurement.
{"formula": "ReTcS4", "space_group": "P-1", "property": "effective masses", "method": {"name": "r²SCAN+rVV10 without spin–orbit coupling or phonons, as the bare bands' conductivity masses, averaged over each edge's carriers at 300 K", "program": "The DFT code and BoltzTraP2 26.3.1", "known_error": "In our tests against HSE06 with spin–orbit coupling, r²SCAN's mean masses were 8% off for the electrons of 12 semiconductors and 13% off for the holes of nine, which were mostly too light."}, "notes": ["A carrier's mass is the harmonic mean over directions.", "The distance to the next band is the least at one k-point, among the states within 0.1 eV of the edge.", "Spin–orbit coupling on its heavy atoms can change the masses markedly.", "Coordinates of k are in the reciprocal axes of the conventional cell."], "caution": "The crystal's structure or ground state is in some doubt; see the notes after the results.", "structure": {"cell": {"a": 6.366, "b": 6.46, "c": 6.428, "alpha": 91.49, "beta": 105.01, "gamma": 118.9}, "sites": [["Re", "2i", 0.0113, 0.2132, 0.0016], ["Tc", "2i", 0.4405, 0.1892, 0.0065], ["S", "2i", 0.2263, 0.8448, 0.7469], ["S", "2i", 0.2475, 0.1166, 0.2827], ["S", "2i", 0.2537, 0.6338, 0.1962], ["S", "2i", 0.2714, 0.3897, 0.7794]], "relaxed_in": "r²SCAN+rVV10", "starting_structure": "a calculated one from the Open Quantum Materials Database"}, "values": {"electron_mass_mₑ": 1.1, "electron_masses_by_direction_mₑ": {"at 18° from [1−11]": 0.64, "at 25° from the normal to the bc plane": 1.1, "at 20° from [111]": 5.7}, "electron_mass_within_layers_mₑ": 0.93, "electron_density_of_states_mass_mₑ": 1.9, "effective_density_of_conduction_states_at_300_K_per_cm3": 6.5e+19, "conduction_bottom_at": "zone-boundary point k = (0, 0, 0.5)", "distance_to_the_next_conduction_band_eV": 0.45, "hole_mass_mₑ": 1.2, "hole_masses_by_direction_mₑ": {"at 15° from c": 0.89, "at 19° from the normal to the ac plane": 1.3, "at 15° from a": 1.8}, "hole_mass_within_layers_mₑ": 1.4, "hole_density_of_states_mass_mₑ": 2.1, "effective_density_of_valence_states_at_300_K_per_cm3": 7.5e+19, "valence_top_at": "near k = (0.01, −0.18, 0.27)", "distance_to_the_next_valence_band_eV": 0.24}, "ground_state": {"method": "r²SCAN+rVV10", "program": "dft", "energy_above_hull_meV_per_atom": 0, "magnetic_order": "none"}, "notes_on_the_results": {"notes": ["The remaining notes are on the crystal's structure and ground state.", "At its size, the gap in r²SCAN+rVV10 is typically 20 to 40% too narrow, by our tests, and can be under half the real one."]}, "run_times": {"this_property": ["r²SCAN+rVV10 single point with band energies, 5 runs (12 atoms, 48 k-points): from 15 s to 26 s (both of those: bands at 320 k-points) on 16 vCPUs (Intel Xeon), summing to 96 s.", "r²SCAN+rVV10 single point with band energies (12 atoms, 48 k-points, bands at 2 k-points): 18 s on 4 vCPUs (Intel Xeon).", "BoltzTraP2, band interpolation and Boltzmann transport (12 atoms, 5 bands, 670 irreducible k-points): 14 s on 4 vCPUs (AMD EPYC).", "Together these used 28 vCPU-minutes."]}}